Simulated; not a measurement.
{"formula": "HfCu4Si2", "space_group": "P4_2/mnm", "property": "band gap", "method": {"name": "HSE06, without phonons or spin–orbit coupling", "program": "dft", "known_error": "In our tests HSE06 closed several narrow gaps, of up to 0.3 eV, and an optical one of 0.75 eV. A zero can also be false where the real crystal has a lower symmetry."}, "values": {"band_gap_eV": 0.0}, "structure": {"cell": {"a": 7.002, "c": 3.787}, "sites": [["Hf", "2a", 0, 0, 0], ["Cu", "8i", 0.1559, 0.5939, 0], ["Si", "4f", 0.2858, 0.2858, 0]], "relaxed_in": "r²SCAN", "starting_structure": "a calculated one from the Alexandria database"}, "ground_state": {"method": "r²SCAN", "program": "dft", "energy_above_hull_meV_per_atom": 0, "band_gap_eV": 0.0, "band_gap_with_spin_orbit_eV": 0.0, "magnetic_order": "none"}, "run_times": {"this_property": ["HSE06 single point with band energies (14 atoms, 108 k-points, bands at 8 k-points): 4.2 min on 16 vCPUs (AMD EPYC)."]}}